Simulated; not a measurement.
{"formula": "Hf2Ni3", "space_group": "I4/mmm", "property": "orbital make-up of the electronic states", "method": {"name": "r²SCAN, with Löwdin's projections of the states", "program": "our DFT code", "known_error": "In our tests on 61 crystals, our DFT code and VASP agreed within 0.05 eV on a centre and 1 point on a share nine times in ten, but another choice of orbitals often changes a share by 10 to 60% of itself, and typically moves a centre by 0.1 eV, or by 0.3 for an early metal's d and 0.7 for a metal's p."}, "notes": ["Our DFT code projects the states on free atoms' orbitals, made orthogonal by Löwdin's method, and our own script averages over energy, so counts and shares are approximate.", "A shell's centre is the mean energy of the middle 80% of its filled states, over all its element's atoms, and its marks are the means around their 10% and 90% points. Its count includes its share of the bonds, so a formally empty shell has one too.", "Energies are from the Fermi level, and states are counted down to −12 eV, or −17 for Hf 5d. A shell may have gaps between its marks, so its centre is a mean and needn't be a level. Weight in a distant band can pull a mark far out, and the centre too.", "Densities of states are of both spins, and are converged to about 5%, except beside narrow peaks and in dips. Those at the Fermi level are averaged over about 0.1 eV, so beside a steep edge they take in its tail.", "The rest of the states lies in shells that aren't named, such as most elements' outer s, or in no orbital, as between the atoms. Most metals' empty p shells aren't projected on, so their neighbours' counts and shares take in part of that weight.", "These states are calculated without spin–orbit coupling, which would split Hf 5d."], "caution": "The crystal's structure or ground state is in some doubt; see the notes after the results.", "structure": {"cell": {"a": 3.241, "c": 13.958}, "sites": [["Hf", "4e", 0, 0, 0.3888], ["Ni", "2a", 0, 0, 0], ["Ni", "4e", 0, 0, 0.2009]], "relaxed_in": "r²SCAN", "starting_structure": "a calculated one from the Open Quantum Materials Database"}, "values": {"filled_shells": {"Hf 5d": {"electrons_per_atom": 3.2, "centre_eV": -2.71, "lower_mark_eV": -4.6, "upper_mark_eV": -0.6}, "Ni 3d": {"electrons_per_atom": 8.8, "centre_eV": -2.12, "lower_mark_eV": -3.4, "upper_mark_eV": -1.0}}, "states_at_the_fermi_level_per_eV_per_atom": 0.47, "mean_states_per_eV_per_atom_in_ranges_from_the_fermi_level": {"−1.5 to 0 eV": 1.25, "−0.3 to 0 eV": 0.54, "0 to 0.3 eV": 0.51, "0 to 1.5 eV": 0.58}, "shares_at_the_fermi_level_percent": {"Hf 5d": 40, "Ni 3d": 36, "the rest": 24}, "states_at_the_fermi_level_per_eV_per_atom_of_its_element": {"Hf 5d": 0.48, "Ni 3d": 0.28}}, "ground_state": {"method": "r²SCAN", "program": "our DFT code", "energy_above_hull_meV_per_atom": 76, "magnetic_order": "antiferromagnetic", "kind_of_order_is_decided_in_this_method": false}, "notes_on_the_results": {"notes": ["Within 1.5 eV of the Fermi level the density of states, per eV and atom and averaged over about 0.1 eV, is highest (2.75) at −1.15 eV. Within 1.5 eV of the Fermi level it is lowest (0.30) at +1.40 eV.", "The remaining notes are on the crystal's structure and ground state.", "The crystal's relaxation began in space group Cmcm with 10 atoms in the primitive cell, and ended within 0.03 Å of the higher symmetry of space group I4/mmm.", "The magnetic order is undecided, since the lowest states are too close to rank with confidence. Only some starts reach its moments, and DFT often gives such a metal moments that the real one lacks, so this one's may not be real."]}, "run_times": {"this_property": ["Our DFT code, r²SCAN single point with density of states (10 atoms, 8×8×8 k-mesh, 3,150-point k-mesh for the density of states, spin-polarised): 1.8 min on 16 vCPUs (Intel Xeon)."]}}